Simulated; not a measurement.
{"formula": "Mg7Pd2Ga2", "space_group": "C2/m", "property": "Bader charges", "method": {"name": "r²SCAN, with Bader's analysis of the density", "program": "our DFT code", "known_error": "In our tests on over 100 crystals, our DFT code's and VASP's mean charges of an element differed by 0.01 e in the median, and by about 0.3 e at most, in perchlorates, where our DFT code's match a calculation with all the electrons."}, "notes": ["Sites are numbered by element in the order of the structure's list, and are given only where an element's atoms differ by 0.05 e or more.", "A Bader charge is not an oxidation state: in a salt it's usually smaller, and in an alloy it also counts how the atoms share the space.", "Our own script averages the atoms' charges, and gives any maximum of the density on a bond between two like atoms of a non-metal or metalloid to those atoms.", "Electrons between the atoms, as in an electride, count as an atom's unless the density has a maximum there."], "values": {"mean_charges_e": {"Mg": 1.41, "Pd": -3.29, "Ga": -1.65}, "charges_of_unlike_sites_e": {"Mg1": 1.22, "Mg2": 1.41, "Mg3": 1.47}, "mean_basin_volumes_Å3": {"Mg": 7.8, "Pd": 42.2, "Ga": 31.8}}, "structure": {"cell": {"a": 7.18, "b": 8.236, "c": 7.13, "beta": 106.31}, "sites": [["Mg", "2a", 0, 0, 0], ["Mg", "4i", 0.1673, 0, 0.4286], ["Mg", "8j", 0.2023, 0.3133, 0.1785], ["Pd", "4i", 0.3828, 0, 0.1763], ["Ga", "4h", 0, 0.3071, 0.5]], "relaxed_in": "r²SCAN", "starting_structure": "a calculated one from the Alexandria database"}, "ground_state": {"method": "r²SCAN", "program": "our DFT code", "energy_above_hull_meV_per_atom": 5, "magnetic_order": "none"}, "run_times": {"this_property": ["Our DFT code, r²SCAN single point with Bader charges (11 atoms, 432 k-points): 14 s on 16 vCPUs (AMD EPYC)."]}}